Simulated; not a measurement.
{"series": "A molecule breaks one of a surface atom's bonds (the etchant: HCl; the proton's relay: H₂O; the surface: α-cristobalite SiO₂(101) with 4.9 single silanols per nm²; the site: 1; the bond: to *O (a back bond); the atom's bonds to the solid: 3)", "what_changes": "the atom's end groups", "about": "These values are gathered from the members' own records, and the series may have further members that aren't given here. A pair of members is compared in the methods that have both. The methods disagree on it if two put it in opposite orders, each by more than any stated margin, and it's otherwise too close to tell if one is within that margin. Signs are counted likewise. A percentage is null where the mean size is within the margin. Agreement between methods doesn't show that they're right.", "quantities": [{"quantity": "the barrier from the lowest earlier minimum on the surface to the saddle, in eV", "methods_and_checks": ["Plane-wave PAW DFT on slabs in VASP 6.6.1, with no zero-point terms. A learned potential proposed the structures, r²SCAN+rVV10 converged them, and any other method is a single point on those. Where 17 saddles from the same search were set against experiments, mostly for small molecules on silicon and metals, r²SCAN+rVV10's energy from the gas was off by 0.38 eV on average (70% of their mean size), and too low in 16. Against seven measured activation energies of eliminations from silanes, halodisilanes and germanes in the gas, r²SCAN+rVV10 with zero-point terms was off by 0.18 eV on average (8%), and missed our mark on the changes between like reactions (0.28 eV off, or about 100% of their mean size). On those molecules ωB97M-V (7%) and CCSD(T) (5%) met our marks. The highest step of one atom's removal didn't predict the measured activation energies of eight whole etches of Si and SiO₂, and missed our mark. Three of those, all by halogens or their atoms, had a stage for which no path to a stable product was found, and the other five were off by 0.8 eV on average (about 80%). These checks, and any counts of repeated searches, are from calculations in our DFT code, another code. The quickest 26 of 28 steps that were searched afresh in both codes had the same sort of outcome, though in one a search found only a part of the path. Their r²SCAN+rVV10 barriers and other energies differed by a mean 0.018 eV (under 2%), and by at most 0.05 eV but for two reaction energies (0.13 and 0.28 eV), whose searches probably found different products. The other 2 weren't compared. RPBE has no dispersion term, so can put a state that dispersion binds, as it does a large adsorbed molecule, far too high. The methods' agreement is therefore also counted without it. A value “on a cluster” is a hybrid's on the slab, corrected to the named method on a cluster that is cut from it, and so isn't independent of that hybrid's."], "members": [{"member": "Cl", "note": "Its own record lists a doubt. In its adsorbed complex a proton is shared or has passed to a base.", "r²SCAN+rVV10": 2.23, "CCSD(T) on a cluster": 2.31, "HSE06-D3(BJ)": 2.25, "rev-vdW-DF2": 2.17, "RPBE": 2.4, "ωB97M-V on a cluster": 2.28}, {"member": "F", "note": "Its own record lists a doubt. In its adsorbed complex a proton is shared or has passed to a base.", "r²SCAN+rVV10": 1.87, "CCSD(T) on a cluster": 2.01, "HSE06-D3(BJ)": 1.95, "rev-vdW-DF2": 1.84, "RPBE": 2.05, "ωB97M-V on a cluster": 1.96}], "agreement": {"margin": 0.03, "all methods but CCSD(T) on a cluster and RPBE and ωB97M-V on a cluster": {"on_each_member's_sign": {"agree": 2, "disagree": 0}, "on_each_pair's_order": {"agree": 1, "disagree": 0}}, "all methods": {"on_each_member's_sign": {"agree": 2, "disagree": 0}, "on_each_pair's_order": {"agree": 1, "disagree": 0}}, "HSE06-D3(BJ) against r²SCAN+rVV10": {"on_each_member's_sign": {"agree": 2, "disagree": 0}, "on_each_pair's_order": {"agree": 1, "disagree": 0}, "mean_difference": 0.05, "mean_absolute_difference_as_percent_of_the_mean_size": 2.4, "mean_absolute_difference_in_changes_between_members_as_percent_of_their_mean_size": 16.7}, "rev-vdW-DF2 against r²SCAN+rVV10": {"on_each_member's_sign": {"agree": 2, "disagree": 0}, "on_each_pair's_order": {"agree": 1, "disagree": 0}, "mean_difference": -0.045, "mean_absolute_difference_as_percent_of_the_mean_size": 2.2, "mean_absolute_difference_in_changes_between_members_as_percent_of_their_mean_size": 8.3}, "CCSD(T) on a cluster against r²SCAN+rVV10": {"on_each_member's_sign": {"agree": 2, "disagree": 0}, "on_each_pair's_order": {"agree": 1, "disagree": 0}, "mean_difference": 0.11, "mean_absolute_difference_as_percent_of_the_mean_size": 5.4, "mean_absolute_difference_in_changes_between_members_as_percent_of_their_mean_size": 16.7}, "RPBE against r²SCAN+rVV10": {"on_each_member's_sign": {"agree": 2, "disagree": 0}, "on_each_pair's_order": {"agree": 1, "disagree": 0}, "mean_difference": 0.175, "mean_absolute_difference_as_percent_of_the_mean_size": 8.5, "mean_absolute_difference_in_changes_between_members_as_percent_of_their_mean_size": 2.8}, "ωB97M-V on a cluster against r²SCAN+rVV10": {"on_each_member's_sign": {"agree": 2, "disagree": 0}, "on_each_pair's_order": {"agree": 1, "disagree": 0}, "mean_difference": 0.07, "mean_absolute_difference_as_percent_of_the_mean_size": 3.4, "mean_absolute_difference_in_changes_between_members_as_percent_of_their_mean_size": 11.1}}}, {"quantity": "the largest rise on the whole way from the reactants to the products, any desorption included, in eV", "methods_and_checks": ["Plane-wave PAW DFT on slabs in VASP 6.6.1, with no zero-point terms. A learned potential proposed the structures, r²SCAN+rVV10 converged them, and any other method is a single point on those. Where 17 saddles from the same search were set against experiments, mostly for small molecules on silicon and metals, r²SCAN+rVV10's energy from the gas was off by 0.38 eV on average (70% of their mean size), and too low in 16. Against seven measured activation energies of eliminations from silanes, halodisilanes and germanes in the gas, r²SCAN+rVV10 with zero-point terms was off by 0.18 eV on average (8%), and missed our mark on the changes between like reactions (0.28 eV off, or about 100% of their mean size). On those molecules ωB97M-V (7%) and CCSD(T) (5%) met our marks. The highest step of one atom's removal didn't predict the measured activation energies of eight whole etches of Si and SiO₂, and missed our mark. Three of those, all by halogens or their atoms, had a stage for which no path to a stable product was found, and the other five were off by 0.8 eV on average (about 80%). These checks, and any counts of repeated searches, are from calculations in our DFT code, another code. The quickest 26 of 28 steps that were searched afresh in both codes had the same sort of outcome, though in one a search found only a part of the path. Their r²SCAN+rVV10 barriers and other energies differed by a mean 0.018 eV (under 2%), and by at most 0.05 eV but for two reaction energies (0.13 and 0.28 eV), whose searches probably found different products. The other 2 weren't compared. RPBE has no dispersion term, so can put a state that dispersion binds, as it does a large adsorbed molecule, far too high. The methods' agreement is therefore also counted without it. A value “on a cluster” is a hybrid's on the slab, corrected to the named method on a cluster that is cut from it, and so isn't independent of that hybrid's."], "members": [{"member": "Cl", "note": "Its own record lists a doubt. In its adsorbed complex a proton is shared or has passed to a base. It includes the relay's own desorption. In r²SCAN+rVV10 its surface after the step lies 0.84 eV above the lowest product found, so a better way to the gas may need up to that much less.", "r²SCAN+rVV10": 2.32, "CCSD(T) on a cluster": 2.31, "HSE06-D3(BJ)": 2.25, "rev-vdW-DF2": 2.24, "RPBE": 2.4, "ωB97M-V on a cluster": 2.28}, {"member": "F", "note": "Its own record lists a doubt. In its adsorbed complex a proton is shared or has passed to a base. It includes the relay's own desorption. In r²SCAN+rVV10 its surface after the step lies 0.73 eV above the lowest product found, so a better way to the gas may need up to that much less.", "r²SCAN+rVV10": 2.21, "CCSD(T) on a cluster": 2.05, "HSE06-D3(BJ)": 2.16, "rev-vdW-DF2": 2.15, "RPBE": 2.05, "ωB97M-V on a cluster": 2.12}], "agreement": {"margin": 0.03, "all methods but CCSD(T) on a cluster and RPBE and ωB97M-V on a cluster": {"on_each_member's_sign": {"agree": 2, "disagree": 0}, "on_each_pair's_order": {"agree": 1, "disagree": 0}}, "all methods": {"on_each_member's_sign": {"agree": 2, "disagree": 0}, "on_each_pair's_order": {"agree": 1, "disagree": 0}}, "HSE06-D3(BJ) against r²SCAN+rVV10": {"on_each_member's_sign": {"agree": 2, "disagree": 0}, "on_each_pair's_order": {"agree": 1, "disagree": 0}, "mean_difference": -0.06, "mean_absolute_difference_as_percent_of_the_mean_size": 2.6, "mean_absolute_difference_in_changes_between_members_as_percent_of_their_mean_size": 18.2}, "rev-vdW-DF2 against r²SCAN+rVV10": {"on_each_member's_sign": {"agree": 2, "disagree": 0}, "on_each_pair's_order": {"agree": 1, "disagree": 0}, "mean_difference": -0.07, "mean_absolute_difference_as_percent_of_the_mean_size": 3.1, "mean_absolute_difference_in_changes_between_members_as_percent_of_their_mean_size": 18.2}, "CCSD(T) on a cluster against r²SCAN+rVV10": {"on_each_member's_sign": {"agree": 2, "disagree": 0}, "on_each_pair's_order": {"agree": 1, "disagree": 0}, "mean_difference": -0.085, "mean_absolute_difference_as_percent_of_the_mean_size": 3.8, "mean_absolute_difference_in_changes_between_members_as_percent_of_their_mean_size": 136.4}, "RPBE against r²SCAN+rVV10": {"on_each_member's_sign": {"agree": 2, "disagree": 0}, "on_each_pair's_order": {"agree": 1, "disagree": 0}, "mean_difference": -0.04, "mean_absolute_difference_as_percent_of_the_mean_size": 5.3, "mean_absolute_difference_in_changes_between_members_as_percent_of_their_mean_size": 218.2}, "ωB97M-V on a cluster against r²SCAN+rVV10": {"on_each_member's_sign": {"agree": 2, "disagree": 0}, "on_each_pair's_order": {"agree": 1, "disagree": 0}, "mean_difference": -0.065, "mean_absolute_difference_as_percent_of_the_mean_size": 2.9, "mean_absolute_difference_in_changes_between_members_as_percent_of_their_mean_size": 45.5}}}, {"quantity": "the saddle's energy from the gas, in eV", "methods_and_checks": ["Plane-wave PAW DFT on slabs in VASP 6.6.1, with no zero-point terms. A learned potential proposed the structures, r²SCAN+rVV10 converged them, and any other method is a single point on those. Where 17 saddles from the same search were set against experiments, mostly for small molecules on silicon and metals, r²SCAN+rVV10's energy from the gas was off by 0.38 eV on average (70% of their mean size), and too low in 16. Against seven measured activation energies of eliminations from silanes, halodisilanes and germanes in the gas, r²SCAN+rVV10 with zero-point terms was off by 0.18 eV on average (8%), and missed our mark on the changes between like reactions (0.28 eV off, or about 100% of their mean size). On those molecules ωB97M-V (7%) and CCSD(T) (5%) met our marks. The highest step of one atom's removal didn't predict the measured activation energies of eight whole etches of Si and SiO₂, and missed our mark. Three of those, all by halogens or their atoms, had a stage for which no path to a stable product was found, and the other five were off by 0.8 eV on average (about 80%). These checks, and any counts of repeated searches, are from calculations in our DFT code, another code. The quickest 26 of 28 steps that were searched afresh in both codes had the same sort of outcome, though in one a search found only a part of the path. Their r²SCAN+rVV10 barriers and other energies differed by a mean 0.018 eV (under 2%), and by at most 0.05 eV but for two reaction energies (0.13 and 0.28 eV), whose searches probably found different products. The other 2 weren't compared. RPBE has no dispersion term, so can put a state that dispersion binds, as it does a large adsorbed molecule, far too high. The methods' agreement is therefore also counted without it. A value “on a cluster” is a hybrid's on the slab, corrected to the named method on a cluster that is cut from it, and so isn't independent of that hybrid's."], "members": [{"member": "Cl", "note": "Its own record lists a doubt. In its adsorbed complex a proton is shared or has passed to a base.", "r²SCAN+rVV10": 0.82, "CCSD(T) on a cluster": 1.2, "HSE06-D3(BJ)": 0.91, "rev-vdW-DF2": 0.88, "RPBE": 1.96, "ωB97M-V on a cluster": 1.01}, {"member": "F", "note": "Its own record lists a doubt. In its adsorbed complex a proton is shared or has passed to a base.", "r²SCAN+rVV10": 0.46, "CCSD(T) on a cluster": 0.91, "HSE06-D3(BJ)": 0.61, "rev-vdW-DF2": 0.55, "RPBE": 1.62, "ωB97M-V on a cluster": 0.69}], "agreement": {"margin": 0.03, "all methods but CCSD(T) on a cluster and RPBE and ωB97M-V on a cluster": {"on_each_member's_sign": {"agree": 2, "disagree": 0}, "on_each_pair's_order": {"agree": 1, "disagree": 0}}, "all methods": {"on_each_member's_sign": {"agree": 2, "disagree": 0}, "on_each_pair's_order": {"agree": 1, "disagree": 0}}, "HSE06-D3(BJ) against r²SCAN+rVV10": {"on_each_member's_sign": {"agree": 2, "disagree": 0}, "on_each_pair's_order": {"agree": 1, "disagree": 0}, "mean_difference": 0.12, "mean_absolute_difference_as_percent_of_the_mean_size": 18.8, "mean_absolute_difference_in_changes_between_members_as_percent_of_their_mean_size": 16.7}, "rev-vdW-DF2 against r²SCAN+rVV10": {"on_each_member's_sign": {"agree": 2, "disagree": 0}, "on_each_pair's_order": {"agree": 1, "disagree": 0}, "mean_difference": 0.075, "mean_absolute_difference_as_percent_of_the_mean_size": 11.7, "mean_absolute_difference_in_changes_between_members_as_percent_of_their_mean_size": 8.3}, "CCSD(T) on a cluster against r²SCAN+rVV10": {"on_each_member's_sign": {"agree": 2, "disagree": 0}, "on_each_pair's_order": {"agree": 1, "disagree": 0}, "mean_difference": 0.415, "mean_absolute_difference_as_percent_of_the_mean_size": 64.8, "mean_absolute_difference_in_changes_between_members_as_percent_of_their_mean_size": 19.4}, "RPBE against r²SCAN+rVV10": {"on_each_member's_sign": {"agree": 2, "disagree": 0}, "on_each_pair's_order": {"agree": 1, "disagree": 0}, "mean_difference": 1.15, "mean_absolute_difference_as_percent_of_the_mean_size": 179.7, "mean_absolute_difference_in_changes_between_members_as_percent_of_their_mean_size": 5.6}, "ωB97M-V on a cluster against r²SCAN+rVV10": {"on_each_member's_sign": {"agree": 2, "disagree": 0}, "on_each_pair's_order": {"agree": 1, "disagree": 0}, "mean_difference": 0.21, "mean_absolute_difference_as_percent_of_the_mean_size": 32.8, "mean_absolute_difference_in_changes_between_members_as_percent_of_their_mean_size": 11.1}}}, {"quantity": "the adsorption energy, in eV", "methods_and_checks": ["Plane-wave PAW DFT on slabs in VASP 6.6.1, with no zero-point terms. A learned potential proposed the structures, r²SCAN+rVV10 converged them, and any other method is a single point on those. Where 17 saddles from the same search were set against experiments, mostly for small molecules on silicon and metals, r²SCAN+rVV10's energy from the gas was off by 0.38 eV on average (70% of their mean size), and too low in 16. Against seven measured activation energies of eliminations from silanes, halodisilanes and germanes in the gas, r²SCAN+rVV10 with zero-point terms was off by 0.18 eV on average (8%), and missed our mark on the changes between like reactions (0.28 eV off, or about 100% of their mean size). On those molecules ωB97M-V (7%) and CCSD(T) (5%) met our marks. The highest step of one atom's removal didn't predict the measured activation energies of eight whole etches of Si and SiO₂, and missed our mark. Three of those, all by halogens or their atoms, had a stage for which no path to a stable product was found, and the other five were off by 0.8 eV on average (about 80%). These checks, and any counts of repeated searches, are from calculations in our DFT code, another code. The quickest 26 of 28 steps that were searched afresh in both codes had the same sort of outcome, though in one a search found only a part of the path. Their r²SCAN+rVV10 barriers and other energies differed by a mean 0.018 eV (under 2%), and by at most 0.05 eV but for two reaction energies (0.13 and 0.28 eV), whose searches probably found different products. The other 2 weren't compared. RPBE has no dispersion term, so can put a state that dispersion binds, as it does a large adsorbed molecule, far too high. The methods' agreement is therefore also counted without it. A value “on a cluster” is a hybrid's on the slab, corrected to the named method on a cluster that is cut from it, and so isn't independent of that hybrid's."], "members": [{"member": "Cl", "note": "Its own record lists a doubt. In its adsorbed complex a proton is shared or has passed to a base.", "r²SCAN+rVV10": -1.4, "CCSD(T) on a cluster": -1.1, "HSE06-D3(BJ)": -1.34, "rev-vdW-DF2": -1.29, "RPBE": -0.44, "ωB97M-V on a cluster": -1.27}, {"member": "F", "note": "Its own record lists a doubt. In its adsorbed complex a proton is shared or has passed to a base.", "r²SCAN+rVV10": -1.41, "CCSD(T) on a cluster": -1.11, "HSE06-D3(BJ)": -1.34, "rev-vdW-DF2": -1.29, "RPBE": -0.44, "ωB97M-V on a cluster": -1.27}], "agreement": {"margin": 0.03, "all methods but CCSD(T) on a cluster and RPBE and ωB97M-V on a cluster": {"on_each_member's_sign": {"agree": 2, "disagree": 0}, "on_each_pair's_order": {"agree": 0, "disagree": 0, "too_close_to_tell": 1}}, "all methods": {"on_each_member's_sign": {"agree": 2, "disagree": 0}, "on_each_pair's_order": {"agree": 0, "disagree": 0, "too_close_to_tell": 1}}, "HSE06-D3(BJ) against r²SCAN+rVV10": {"on_each_member's_sign": {"agree": 2, "disagree": 0}, "on_each_pair's_order": {"agree": 0, "disagree": 0, "too_close_to_tell": 1}, "mean_difference": 0.065, "mean_absolute_difference_as_percent_of_the_mean_size": 4.6, "mean_absolute_difference_in_changes_between_members_as_percent_of_their_mean_size": null}, "rev-vdW-DF2 against r²SCAN+rVV10": {"on_each_member's_sign": {"agree": 2, "disagree": 0}, "on_each_pair's_order": {"agree": 0, "disagree": 0, "too_close_to_tell": 1}, "mean_difference": 0.115, "mean_absolute_difference_as_percent_of_the_mean_size": 8.2, "mean_absolute_difference_in_changes_between_members_as_percent_of_their_mean_size": null}, "CCSD(T) on a cluster against r²SCAN+rVV10": {"on_each_member's_sign": {"agree": 2, "disagree": 0}, "on_each_pair's_order": {"agree": 0, "disagree": 0, "too_close_to_tell": 1}, "mean_difference": 0.3, "mean_absolute_difference_as_percent_of_the_mean_size": 21.4, "mean_absolute_difference_in_changes_between_members_as_percent_of_their_mean_size": null}, "RPBE against r²SCAN+rVV10": {"on_each_member's_sign": {"agree": 2, "disagree": 0}, "on_each_pair's_order": {"agree": 0, "disagree": 0, "too_close_to_tell": 1}, "mean_difference": 0.965, "mean_absolute_difference_as_percent_of_the_mean_size": 68.7, "mean_absolute_difference_in_changes_between_members_as_percent_of_their_mean_size": null}, "ωB97M-V on a cluster against r²SCAN+rVV10": {"on_each_member's_sign": {"agree": 2, "disagree": 0}, "on_each_pair's_order": {"agree": 0, "disagree": 0, "too_close_to_tell": 1}, "mean_difference": 0.135, "mean_absolute_difference_as_percent_of_the_mean_size": 9.6, "mean_absolute_difference_in_changes_between_members_as_percent_of_their_mean_size": null}}}, {"quantity": "the reaction energy, in eV", "methods_and_checks": ["Plane-wave PAW DFT on slabs in VASP 6.6.1, with no zero-point terms. A learned potential proposed the structures, r²SCAN+rVV10 converged them, and any other method is a single point on those. Where 17 saddles from the same search were set against experiments, mostly for small molecules on silicon and metals, r²SCAN+rVV10's energy from the gas was off by 0.38 eV on average (70% of their mean size), and too low in 16. Against seven measured activation energies of eliminations from silanes, halodisilanes and germanes in the gas, r²SCAN+rVV10 with zero-point terms was off by 0.18 eV on average (8%), and missed our mark on the changes between like reactions (0.28 eV off, or about 100% of their mean size). On those molecules ωB97M-V (7%) and CCSD(T) (5%) met our marks. The highest step of one atom's removal didn't predict the measured activation energies of eight whole etches of Si and SiO₂, and missed our mark. Three of those, all by halogens or their atoms, had a stage for which no path to a stable product was found, and the other five were off by 0.8 eV on average (about 80%). These checks, and any counts of repeated searches, are from calculations in our DFT code, another code. The quickest 26 of 28 steps that were searched afresh in both codes had the same sort of outcome, though in one a search found only a part of the path. Their r²SCAN+rVV10 barriers and other energies differed by a mean 0.018 eV (under 2%), and by at most 0.05 eV but for two reaction energies (0.13 and 0.28 eV), whose searches probably found different products. The other 2 weren't compared. RPBE has no dispersion term, so can put a state that dispersion binds, as it does a large adsorbed molecule, far too high. The methods' agreement is therefore also counted without it. A value “on a cluster” is a hybrid's on the slab, corrected to the named method on a cluster that is cut from it, and so isn't independent of that hybrid's."], "members": [{"member": "Cl", "note": "Its own record lists a doubt. In its adsorbed complex a proton is shared or has passed to a base. It's to the lowest product found, which is at another bond or site than the path. The path's own is +0.91 eV in r²SCAN+rVV10.", "r²SCAN+rVV10": 0.08, "HSE06-D3(BJ)": 0.11, "rev-vdW-DF2": 0.11, "RPBE": 0.56}, {"member": "F", "note": "Its own record lists a doubt. In its adsorbed complex a proton is shared or has passed to a base. It's to the lowest product found, which is at another bond or site than the path. The path's own is +0.81 eV in r²SCAN+rVV10.", "r²SCAN+rVV10": 0.08, "HSE06-D3(BJ)": 0.12, "rev-vdW-DF2": 0.11, "RPBE": 0.49}], "agreement": {"margin": 0.03, "all methods but RPBE": {"on_each_member's_sign": {"agree": 2, "disagree": 0}, "on_each_pair's_order": {"agree": 0, "disagree": 0, "too_close_to_tell": 1}}, "all methods": {"on_each_member's_sign": {"agree": 2, "disagree": 0}, "on_each_pair's_order": {"agree": 0, "disagree": 0, "too_close_to_tell": 1}}, "HSE06-D3(BJ) against r²SCAN+rVV10": {"on_each_member's_sign": {"agree": 2, "disagree": 0}, "on_each_pair's_order": {"agree": 0, "disagree": 0, "too_close_to_tell": 1}, "mean_difference": 0.035, "mean_absolute_difference_as_percent_of_the_mean_size": 43.7, "mean_absolute_difference_in_changes_between_members_as_percent_of_their_mean_size": null}, "rev-vdW-DF2 against r²SCAN+rVV10": {"on_each_member's_sign": {"agree": 2, "disagree": 0}, "on_each_pair's_order": {"agree": 0, "disagree": 0, "too_close_to_tell": 1}, "mean_difference": 0.03, "mean_absolute_difference_as_percent_of_the_mean_size": 37.5, "mean_absolute_difference_in_changes_between_members_as_percent_of_their_mean_size": null}, "RPBE against r²SCAN+rVV10": {"on_each_member's_sign": {"agree": 2, "disagree": 0}, "on_each_pair's_order": {"agree": 0, "disagree": 0, "too_close_to_tell": 1}, "mean_difference": 0.445, "mean_absolute_difference_as_percent_of_the_mean_size": 556.2, "mean_absolute_difference_in_changes_between_members_as_percent_of_their_mean_size": null}}}]}